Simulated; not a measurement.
{"formula": "Cs2RbTiBr6", "space_group": "Pmmn", "property": "electric field gradients and quadrupole couplings", "method": {"name": "r²SCAN+U+rVV10 (U = 1.4 eV on Ti)", "program": "dft", "known_error": "In our tests on 74 crystals, none a known magnet or with a U, 83 quadrupole couplings lay typically 10% from the measured ones, but small ones can be far off, and in four salts with nearly degenerate d orbitals Fe's Mössbauer splittings were mostly 1.6 to 3 times too large."}, "notes": ["The gradients are for atoms at rest. Vzz is the tensor's principal value of largest size. A coupling is the size of eQVzz/h, for the isotope's tabulated quadrupole moment Q (Stone, IAEA, INDC(NDS)-0833, 2021). A site's number counts its element's sites in the structure's order.", "The gradients are those of the magnetic state, whose order, uneven filling of the orbitals or slight distortion can give a site a gradient or an asymmetry that the structure's symmetry forbids. Where it makes a site's atoms differ, the largest is given. An NQR line leaves out the hyperfine field of that order, which would split it.", "The remaining notes are on the crystal's structure and ground state.", "In our tests on five chlorides and bromides, the gap in r²SCAN with a U was up to 1.5 eV too narrow.", "r²SCAN+U+rVV10 can choose the wrong magnetic order, or give one to a crystal that really has none.", "A U can give moments to a compound with one d electron that really has none, as it does the metal SrVO₃, and VO₂, whose ions really pair."], "caution": "The crystal's structure or ground state is in some doubt; see the notes after the results.", "values": {"sites": {"Cs": {"Vzz_1e21_V_per_m2": 3.05, "asymmetry": 0.05, "isotope": "133Cs", "quadrupole_coupling_size_MHz": 0.253, "highest_NQR_line_MHz": 0.054}, "Rb": {"Vzz_1e21_V_per_m2": 1.62, "asymmetry": 0.54, "isotope": "87Rb", "quadrupole_coupling_size_MHz": 5.22, "highest_NQR_line_MHz": 2.74}, "Ti": {"Vzz_1e21_V_per_m2": 8.67, "asymmetry": 0.06, "isotope": "49Ti", "quadrupole_coupling_size_MHz": 51.8, "highest_NQR_line_MHz": 11.1}, "Br1": {"Vzz_1e21_V_per_m2": 14.8, "asymmetry": 0.14, "Vzz_axis": "along b (towards a neighbouring Ti)", "isotope": "79Br", "quadrupole_coupling_size_MHz": 110, "highest_NQR_line_MHz": 55.4}, "Br2": {"Vzz_1e21_V_per_m2": 15.6, "asymmetry": 0.14, "Vzz_axis": "towards a neighbouring Ti", "isotope": "79Br", "quadrupole_coupling_size_MHz": 117, "highest_NQR_line_MHz": 58.5}, "Br3": {"Vzz_1e21_V_per_m2": 15.1, "asymmetry": 0.13, "Vzz_axis": "towards a neighbouring Ti", "isotope": "79Br", "quadrupole_coupling_size_MHz": 113, "highest_NQR_line_MHz": 56.7}}}, "structure": {"origin_choice": 2, "cell": {"a": 7.764, "b": 11.507, "c": 8.637}, "sites": [["Cs", "4e", 0.25, 0.0175, 0.2113], ["Rb", "2a", 0.25, 0.25, 0.7109], ["Ti", "2b", 0.25, 0.75, 0.7841], ["Br", "4e", 0.25, 0.5236, 0.7859], ["Br", "4f", 0.5148, 0.25, 0.4259], ["Br", "4f", 0.5181, 0.25, 0.9996]], "relaxed_in": "r²SCAN+U+rVV10 (U = 1.4 eV on Ti)", "starting_structure": "a calculated one from the Alexandria database"}, "ground_state": {"method": "r²SCAN+U+rVV10", "program": "dft", "energy_above_hull_meV_per_atom": 37, "magnetic_order": "ferromagnetic", "kind_of_order_is_decided_in_this_method": false}, "notes_on_the_results": {"notes": ["By Löwdin's projections, Br1's p orbital along the axis of Vzz holds 1.76 electrons, and the two across it 1.88 each on average; Br2's p orbital along the axis of Vzz holds 1.75 electrons, and the two across it 1.89 each on average; Br3's p orbital along the axis of Vzz holds 1.76 electrons, and the two across it 1.87 each on average. These counts move charge from anions to cations, so they compare only between sites with like neighbours, and to about 0.03 electron. In our tests an imbalance of under 0.2 electron followed the gradient poorly.", "The remaining notes are on the crystal's structure and ground state.", "The magnetic order is undecided, since the lowest states are too close to rank with confidence. The spins lie 7.8 Å or more apart and hardly couple, so they would be paramagnetic at all but the lowest temperatures.", "The gap depends on the order: in r²SCAN+U+rVV10 and on the same k-points, another state, with opposed spins and no net moment, has a gap that is 0.11 eV wider.", "The electrons with a U may settle in several states, and this is the lowest that a search found in this cell."]}, "run_times": {"this_property": ["r²SCAN+U+rVV10 single point with electric field gradients (20 atoms, 72 k-points, spin-polarised): 58 s on 16 vCPUs (Intel Xeon).", "r²SCAN+U+rVV10 single point (20 atoms, 72 k-points, spin-polarised): 80 s on 16 vCPUs (Intel Xeon).", "Together these used 37 vCPU-minutes."]}}